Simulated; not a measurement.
{"formula": "Y2O3", "space_group": "Ia-3", "property": "point defect", "of": {"defect": "C on Y's site", "site": ["Y", "24d", 0.2826, 0, 0.25]}, "method": {"name": "r²SCAN supercell at one k-point, searched from several starting structures in PBEsol, relaxed in VASP, given its energies by single points in our DFT code, corrected for its size, and set against HSE06's band edges, with VASP's changes of energy in a larger supercell of 160 atoms", "program": "VASP 6.6.1 for the supercells' structures, with our DFT code for their energies, our DFT code for the band edges and the permittivity, and pydefect 0.10.1 for the correction", "known_error": "This sort of defect wasn't checked systematically, but donors' levels deeper than 0.1 eV were 0.4 eV from measured ones on average, and anion vacancies' 0.6 eV; formation energies were 0.5 eV off for Schottky and Frenkel pairs, nearly all in halides, and a like calculation of neutral oxygen vacancies was 0.8 eV off; those tests had no larger supercell. All those tests but the oxygen vacancies' had VASP's energies for the supercells, and not our DFT code's. The cells weren't relaxed again in our DFT code, which would usually change the energies only slightly. A capture's relaxation and emission peak are more sensitive to that."}, "notes": ["O₂ is taken as no richer than at 1000 K and 1 bar, and all else is at 0 K.", "The remaining notes are on the crystal's structure and ground state.", "The gap in r²SCAN is typically 20 to 30% too narrow, by our tests."], "caution": "The crystal's structure or ground state is in some doubt; see the notes after the results.", "values": {"host_band_gap_eV": 5.65, "stable_charges": [1, -1, -2, -3], "transition_levels": [{"charges": "+1/-1", "above_valence_band_eV": 3.6, "below_conduction_band_eV": 2.05}, {"charges": "-1/-2", "above_valence_band_eV": 5.09, "below_conduction_band_eV": 0.57}, {"charges": "-2/-3", "above_valence_band_eV": 5.14, "below_conduction_band_eV": 0.51}], "formation_energy_with_fermi_level_at_valence_band_top_eV": {"+1": 0.6, "0": 4.96, "-1": 7.81, "-2": 12.9, "-3": 18.04}, "formation_energy_with_fermi_level_in_mid_gap_eV": 3.43, "growth_for_these_energies": {"favours_the_defect": "most", "chemical_potentials_from_elements_at_0_K_eV": {"C": 0.0, "Y": -5.66}, "in_equilibrium_with": ["elemental C", "solid Y₂O₂(CO₃) (structure by analogy)"]}, "unpaired_electrons": {"+1": 0, "-1": 0, "-2": 1, "-3": 0}, "capture_of_a_carrier": {"charge_before": -2, "captures": "hole", "zero_phonon_line_eV": 5.09, "relaxation_energy_eV": 1.33, "mean_phonon_energy_meV": 87, "huang_rhys_factor": 15.2, "classical_barrier_to_nonradiative_capture_eV": 2.67, "emission_peak_if_radiative_eV": 3.76, "emission_width_at_300_K_eV": 0.83}}, "structure": {"cell": {"a": 10.61}, "sites": [["Y", "8a", 0, 0, 0], ["Y", "24d", 0.2826, 0, 0.25], ["O", "48e", 0.0983, 0.1408, 0.6299]], "relaxed_in": "r²SCAN", "starting_structure": "a measured one from the Crystallography Open Database"}, "ground_state": {"method": "r²SCAN", "program": "our DFT code", "energy_above_hull_meV_per_atom": 0, "magnetic_order": "none"}, "notes_on_the_results": {"notes": ["Charges from +1 to −3 were calculated, in a supercell of 80 atoms whose images lie 10.6 Å apart. There, at one mean-value k-point, away from Γ, VASP relaxed 48 defect structures with PBEsol, and then, with r²SCAN, the best at each charge that the defect held. A relaxation stops, often at its first step in the second functional, once it is predicted to gain under 4 meV more in the first or 8 meV in the second, and that gain is counted. One that runs out of steps may have up to 50 meV left. The size correction (after Kumagai and Oba) uses a static permittivity of 12.8. Each of two sites of Y had its own search through the charges. The numbers here are for the site Y2, on which the defect costs least in r²SCAN, to within 0.05 eV, at a charge of −1.", "Aligned by the mean electrostatic potential, HSE06's valence-band top lies 0.74 eV below r²SCAN's, and its conduction-band bottom 0.24 eV above r²SCAN's, whose gap is 4.67 eV with the supercell's settings. Unless it is said below, a deep level stays put while those edges move, so its depth changes by that edge's shift.", "The formation energies and levels are from single points in our DFT code with r²SCAN, at the same k-point, on the structures that VASP relaxed: the perfect cell's and the defect's at charges of +1, 0, −1, −2 and −3. The elements' energies are our DFT code's too, as the chemical potentials are. The structures, the spins, the orbitals that decide which states count, the changes in the larger supercell and the relaxation that follows a capture are VASP's. So are r²SCAN's own gap and band edges above, and the energy by which the perfect crystal traps a carrier, which therefore compares only roughly with the energies here. Any other structure's energy is VASP's, plus the two codes' difference at the nearest of those charges.", "With r²SCAN, VASP also relaxed the states that are stable or nearly so in a larger supercell, of 160 atoms whose images lie 15.0 Å apart, and corrected them likewise. That changed their energies by +0.05 eV at +1, +0.07 eV at 0, +0.02 eV at −1, +0.01 eV at −2 and 0.00 eV at −3. The results include those changes, while the structures, the relaxation that follows a capture and any other state's energy are the first cell's. Counting from the valence-band top, the first cell alone gave (+1/−1) at 3.62 eV; (−1/−2) at 5.10 eV; (−2/−3) at 5.15 eV.", "The level (+1/−1) takes more than one electron at once (negative U), and there the charge 0 lies 0.75 eV higher.", "At a charge of +1, it has 3 O at 1.29 to 1.32 Å, where Y had 6 O at 2.25 to 2.33 Å (of which 3 O are now 3.34 to 3.61 Å away), and lies 1.2 Å off the site, and one O atom has moved 1.2 Å off its site. At a charge of −1, it has 2 O at 1.31 Å, where Y had 6 O at 2.25 to 2.33 Å (of which 4 O are now 3.23 to 4.01 Å away), and lies 1.7 Å off the site. At a charge of −2, with one unpaired electron and 47% of the atoms' spin on one C, it has 2 O at 1.39 Å, where Y had 6 O at 2.25 to 2.33 Å (of which 4 O are now 3.51 to 4.14 Å away), and lies 1.9 Å off the site. At a charge of −3, it has 2 O at 1.49 Å, where Y had 6 O at 2.25 to 2.33 Å (of which 4 O are now 4.05 to 4.32 Å away), and lies 2.2 Å off the site.", "At a charge of −2 the defect can capture a hole from the valence-band top, which frees 5.09 eV. The atoms then move, by 2.7 amu^½ Å in mass-weighted distance, and give 1.33 eV to phonons, so the emission peaks at 3.76 eV. Of that relaxation, 0.33 eV is the correction for the cell's size, mostly for the ions' polarisation beyond it. The motion and its forces are only those within the cell. By the forces that set off that motion, the phonons' mean energy is 87 meV, and so the Huang–Rhys factor is 15. That makes the band 0.80 eV wide at half its height in the cold, and 0.83 eV at 300 K. The two states' parabolas cross 2.7 eV up, which is the classical barrier to capture without light. Any error in HSE06's gap passes into these energies. Stiff modes rule the phonons' mean energy, so the Huang–Rhys factor is a lower bound. The hole is taken from its band's edge, though by this method it first traps itself in this crystal, by 0.51 eV, which would lower the zero-phonon line by as much. In our tests in GaN, this method's emission peaks were 0.15 to 0.9 eV too low.", "The levels on the other site are only for information, and are from r²SCAN's energies in the first supercell, counted from HSE06's valence-band top. On Y1 it costs 0.34 eV more in mid-gap, and has (+1/−1) at 3.89 eV; (−1/−3) at 4.87 eV.", "By this method, the last electron at a charge of −3 is bound hardly more deeply, if at all, than one that traps itself in the perfect crystal, which gains perhaps 0.41 eV with its self-interaction avoided. So it may belong or pass to the host, and that charge may not be stable. The charge −2 is stable by only 0.03 eV, which is within this method's error, so it may not be stable at all. At a charge of −3 it has moved so far that it is really an interstitial beside a vacancy. Only the nearest neighbours are listed, so longer bonds may be left out. An element's sites are numbered in the order in which the structure lists them. HSE06 often makes so wide a gap too narrow, by a few tenths of an eV or, in the widest, by over 2 eV, so levels may lie further from one edge or both than is given, and one just inside the true gap may be missed. The edges' error also passes into the formation energies of charged states, and of those with a shallow or localised carrier.", "The functionals r²SCAN, HSE06 and DD-RSH-CAM agree that this defect can turn positive (a donor level) or negative (an acceptor level), and that it is stable at a charge of +1, −1, −2 and −3. A level counts here however deep it is, and needn't dope the crystal. Of the levels that can be compared, (+1/−1) differs most: r²SCAN, HSE06 and DD-RSH-CAM put it 64%, 65% and 68% of the way up their gaps, and differ by 4% of the gap. These results aren't independent: each hybrid starts from r²SCAN's structures and spins and tries no other charge, and r²SCAN takes HSE06's band edges. The programs differ too, since r²SCAN's energies are our DFT code's and a hybrid's are VASP's, which can account for part of any disagreement. In r²SCAN, the two programs put this defect's levels up to 0.06 eV apart, or 1.0% of the gap.", "The remaining notes are on the crystal's structure and ground state.", "Only estimates put some other structures of this formula higher, so one may still be lower. They rest partly on a stored DFT result in ABINIT's r²SCAN, shifted by a fit to the scale of our DFT code's r²SCAN, and partly on structures that a learned potential relaxed, and DFT didn't."]}, "run_times": {"this_property": ["Our DFT code, r²SCAN single point, 7 runs: from 10 s (80 atoms, 1 k-point) to 2.5 min (80 atoms, 1 k-point, spin-polarised, charged cell) on 4 vCPUs (Intel Xeon), summing to 8.2 min.", "Our DFT code, HSE06 single point with band energies (40 atoms, 2×2×2 k-mesh, bands at 2 k-points): 1.7 min on 16 vCPUs (AMD EPYC).", "Our DFT code, r²SCAN single point with band energies (40 atoms, 32 k-points, bands at 4 k-points): 79 s on 4 vCPUs (AMD EPYC 7R43).", "Our DFT code, r²SCAN DFPT Γ-point phonons, permittivity and Born charges with their ground state (40 atoms, 3×3×3 k-mesh, further k-points of its own for the field's response): 6 s on one H100 GPU.", "pydefect, finite-size charge corrections, 55 runs: 2 to 4 s each on 4 vCPUs, summing to 2.1 min.", "Its runs, timed or not, include those on the perfect crystal, and any on an element, but not those behind its hull of competing phases."]}}